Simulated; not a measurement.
{"formula": "Ru2Zn2Ge", "space_group": "P4/mbm", "property": "relaxed structure and formation energy", "method": {"name": "r²SCAN", "program": "dft", "known_error": "On alloys and other crystals with few anions or none in our tests, it missed measured formation enthalpies by 0.05 eV per atom and volumes by 1.5% on average. Its competing phases and elements may have used any of our builds. Put on one zero, their energies agreed within 0.13 meV per atom in nine of ten, but about one magnetic run in fifty ended in another state."}, "notes": ["A learned potential took the relaxation's first steps, and DFT finished it. No distortion of lower symmetry was looked for, except any that an order of spins or orbitals brings, so the crystal may be unstable against one.", "The hull is built from a list of measured and predicted phases of these elements, in the same method. Most of those were relaxed by a learned potential and then loosely by DFT, which in a few left the potential's cell as it was.", "In our tests the cohesive energies of 22 transition metals missed by 0.4 eV per atom on average, and a compound carries its elements' errors in proportion.", "The states at the Fermi level are averaged over about 0.1 eV.", "The formation energy is relative to hcp Ru, hcp Zn and diamond Ge.", "Our list of phases has no other structure of this formula, so none was compared."], "values": {"formation_energy_eV_per_atom": -0.106, "energy_above_hull_meV_per_atom": 96, "cohesive_energy_eV_per_atom": 3.99, "band_gap_eV": 0.0, "states_at_fermi_level_per_eV_per_atom": 0.54, "unenhanced_sommerfeld_coefficient_mJ_per_K2_per_mol_of_atoms": 1.28, "density_g_per_cm3": 8.99, "volume_Å3_per_atom": 14.98, "magnetic_order": "none", "dimensions_of_bonding": 3, "is_polar": false, "nearest_neighbours_Å": {"Ru–Ge": 2.38, "Ru–Zn": 2.61}, "neighbours": {"Ru": "2 Ge at 2.38 Å, 6 Zn (2 at 2.61 and 4 at 2.69 Å) and 1 Ru at 2.61 Å", "Zn": "6 Ru (2 at 2.61 and 4 at 2.69 Å), 1 Zn at 2.69 Å and 4 Ge at 3.05 Å", "Ge": "4 Ru at 2.38 Å and 8 Zn at 3.05 Å"}, "shortest_distances_of_other_pairs_Å": {"Ge–Ge": 3.85}, "lowest_mixture_of_other_formulas": [{"formula": "RuZn3", "space_group": "I4/mmm", "share_of_atoms": 0.533, "formation_energy_eV_per_atom": -0.175, "structure_is_from": "the Materials Project"}, {"formula": "Ru2Ge3", "space_group": "Pbcn", "share_of_atoms": 0.333, "formation_energy_eV_per_atom": -0.326, "structure_is_from": "the Materials Project"}, {"formula": "Ru", "share_of_atoms": 0.133}], "energy_above_that_mixture_meV_per_atom": 96}, "structure": {"cell": {"a": 6.235, "c": 3.853}, "sites": [["Ru", "4g", 0.1482, 0.6482, 0], ["Zn", "4h", 0.3474, 0.8474, 0.5], ["Ge", "2a", 0, 0, 0]], "relaxed_in": "r²SCAN", "before_relaxation": {"source": "a calculated one from the Alexandria database", "space_group": "P4/mbm", "cell": {"a": 6.296, "c": 3.902}, "sites": [["Ru", "4g", 0.1473, 0.6473, 0], ["Zn", "4h", 0.3465, 0.8465, 0.5], ["Ge", "2a", 0, 0, 0]]}}, "notes_on_the_results": {"notes": ["No lower state came from starting with parallel or opposed spins."]}, "run_times": {"relaxation_and_ground_state": ["The learned potential PET-MAD, first guess at the structure, which DFT may not use (10 atoms): 17 s on 4 vCPUs (Intel Xeon).", "r²SCAN single point, 10 runs: from 7 s (10 atoms, 72 k-points, spin-polarised) to 27 s (10 atoms, 192 k-points, spin-polarised, light settings) on 4 vCPUs (Intel Xeon), summing to 2.6 min.", "r²SCAN single point (20 atoms, 96 k-points, spin-polarised, light settings): 19 s on 16 vCPUs (Intel Xeon).", "r²SCAN relaxation (10 atoms, 250 k-points, 6 steps): 18 s on 4 vCPUs (Intel Xeon).", "r²SCAN relaxation (10 atoms, 576 k-points, 4 steps): 8 s on 16 vCPUs (Intel Xeon).", "r²SCAN single point with band energies (10 atoms, 300 k-points, bands at 163 k-points): 7 s on 16 vCPUs (Intel Xeon).", "Together these used 22 vCPU-minutes."]}}